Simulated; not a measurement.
{"property": "hyperfine couplings of a paramagnetic defect, as ESR and ENDOR would see them", "host": "cubic BN", "formula": "BN", "defect": "C on a site of B next to O on a site of N", "symbol": "C_B–O_N", "charge": 1, "spin_S": "1/2", "method": "Every coupling is calculated by DFT, and not measured, in the plane-wave PAW program VASP 6.6.1 (a patched build), with the tensors as in Szász, Hornos, Marsman and Gali (Phys. Rev. B 88, 075202). Each is under its method's name: the screened hybrid HSE06; DD-PBE0, an unscreened hybrid with a share of 1/ε∞ = 0.224 of exact exchange (with ε∞ from r²SCAN in our DFT code); the meta-GGA r²SCAN; or the GGA PBEsol. With less exact exchange a trapped carrier tends to spread further. The cell has 216 sites, on r²SCAN's lattice from our DFT code, with the Γ point alone, a cutoff of 400 eV and the PAW files B, C, N and O. The starting structure and the spin came from an earlier search over sites, shapes and spins, in r²SCAN and HSE06 in our DFT code. HSE06 relaxed it at that spin, aiming at forces under 0.05 eV/Å. Each method was then made self-consistent at that one structure and spin, from HSE06's orbitals. The contact term includes VASP's perturbative term for the core's polarisation at B, C, N and O, which VASP finds with a GGA's potential in every method. The calculation is scalar-relativistic, with no spin–orbit coupling, and so has no g shift and no orbital term. It has no vibrations either. Nuclear spins, moments and abundances are from EasySpin's table, after Stone (IAEA INDC(NDS)-0658 and 0650).", "lab_check": "For nuclei other than transition-metal guests' own, the method passed its check against 73 measured couplings of 45 centres: HSE06's median error in a coupling's size was 7%, with 65 within 30%. DD-PBE0's was 7%, r²SCAN's 10% and PBEsol's 19%. HSE06's median error in 16 measured quadrupole couplings' sizes was 8%, and 58 of 71 centres had the point group of their source's model. Signs weren't checked, and many of the measured values were read from abstracts or from others' tables. Another 8 measured centres have no finished calculation.", "known_error": "In tests in HSE06 on a few centres, the largest coupling of the atom with the most spin changed by up to 7% in a cell twice as large (5 centres, in SiC, AlN, Si₃N₄ and HfO₂), by up to 3% with a higher cutoff and finer grids (9 centres), and by under 1% when relaxed further (10). In the first two of those tests, weaker couplings changed by up to 11% and 6%. All of those were at the Γ point. For five more centres in smaller cells of InGaZnO₄, In₂O₃ and ZnO, three of them at a mean-value point, the higher cutoff and finer grids changed none by over 4%. In narrower gaps the spin reaches further, and the errors are larger: for Se⁺ in Si, in PBEsol, 512 sites on a mesh changed the nearest Si's coupling by about 20%, and a weaker one by over a factor of two. Each PAW file was tested on a few small radicals or free ions, against all-electron X2C in PySCF in the same functional, with the coupling's operator by our own code. Each isotope below has VASP's error in a for the worst test with s-like spin, and for the worst with pure p or d spin, whose a comes from polarisation alone, where there was such a test. Those errors are percentages of the all-electron HSE06 value, and a positive one lies on the side away from zero. With p or d spin, much of r²SCAN's and PBEsol's difference from HSE06 in a is this error in the core's treatment, so b and the atoms' spins compare the functionals more fairly. The field gradients weren't tested in that way. Quadrupole couplings of B, Zn, Ga, Ge and In may be somewhat off. Searching 61 defects again, with three times the random moves, found a lower state at 7 of their 183 stable charges (4%).", "definitions": "Couplings are for H = S·A·I, with the state's whole spin S, and include the sign of the isotope's magnetic moment. The isotropic part a is the contact term. The axial part b is half of the dipolar principal value of largest size, so an axial tensor has a + 2b along its axis and a − b across it. At g = 2, 28.0 MHz splits a line by 1 mT. Vzz is the electric field gradient's principal value of largest size, and η is |Vxx − Vyy|/|Vzz|. In the methods other than HSE06, b and Vzz are from the principal values whose axes lie nearest to HSE06's. An atom's spin is the net spin, in electrons, of all the space that is nearer to it than to any other atom, so a vacancy's is shared among its neighbours. The parts by angular momentum are those within its PAW sphere, which misses much of a diffuse orbital and can take in some of a neighbour's. Places are in Å from the defect's middle. They and the axes are in the Cartesian frame of the primitive cell below. A small v is a vacancy.", "structure_in_HSE06": {"in_words": "One C lies 0.35 Å from a 4-fold site of B, with 3 N at 1.44 Å. One O lies on a 4-fold site of N, with 3 B at 1.53 Å. Those two atoms are 2.16 Å apart.", "atoms_as_element_x_y_z_spin": ["C 0.62 -0.62 0.62 0.69", "O -0.62 0.62 -0.62 0.08", "N -0.41 -1.33 1.33 0.02", "N 1.33 -1.33 -0.41 0.02", "N 1.33 0.41 1.33 0.02", "B 0.40 1.43 -1.43 0.00", "B -1.43 1.43 0.40 0.00", "B -1.43 -0.40 -1.43 0.00"]}, "spin_on_all_atoms_by_element": {"HSE06": {"B": 0.14, "C": 0.69, "N": 0.09, "O": 0.08}, "DD-PBE0": {"B": 0.15, "C": 0.68, "N": 0.09, "O": 0.08}, "r²SCAN": {"B": 0.15, "C": 0.69, "N": 0.07, "O": 0.08}, "PBEsol": {"B": 0.17, "C": 0.61, "N": 0.12, "O": 0.09}}, "isotopes": {"¹³C": {"I": "1/2", "γ/2π_MHz/T": 10.708, "natural_abundance_percent": 1.07, "tests_on_radicals": {"with s-like spin": {"all_electron_a_in_HSE06_MHz": 288, "VASP's_error_percent": {"HSE06": 1, "r²SCAN": 9, "PBEsol": 5}}, "with pure p spin": {"all_electron_a_in_HSE06_MHz": 83.2, "VASP's_error_percent": {"HSE06": 5, "r²SCAN": 40, "PBEsol": 19}}, "VASP's_error_in_b_in_HSE06_percent": 3}}, "¹⁷O": {"I": "5/2", "γ/2π_MHz/T": -5.774, "Q_barn": -0.0256, "natural_abundance_percent": 0.038, "tests_on_radicals": {"with s-like spin": {"all_electron_a_in_HSE06_MHz": -275, "VASP's_error_percent": {"HSE06": 3, "r²SCAN": 15, "PBEsol": 6}}, "with pure p spin": {"all_electron_a_in_HSE06_MHz": -58.8, "VASP's_error_percent": {"HSE06": 5, "r²SCAN": 69, "PBEsol": 19}}, "VASP's_error_in_b_in_HSE06_percent": 2}}, "¹¹B": {"I": "3/2", "γ/2π_MHz/T": 13.663, "Q_barn": 0.04059, "natural_abundance_percent": 80.1, "tests_on_radicals": {"with s-like spin": {"all_electron_a_in_HSE06_MHz": 375, "VASP's_error_percent": {"HSE06": 1, "r²SCAN": 2, "PBEsol": 4}}, "with pure p spin": {"all_electron_a_in_HSE06_MHz": -22.0, "VASP's_error_percent": {"HSE06": 99, "r²SCAN": -81, "PBEsol": 5}}, "VASP's_error_in_b_in_HSE06_percent": 2}}, "¹⁴N": {"I": "1", "γ/2π_MHz/T": 3.078, "Q_barn": 0.02044, "natural_abundance_percent": 99.632, "tests_on_radicals": {"with s-like spin": {"all_electron_a_in_HSE06_MHz": 127, "VASP's_error_percent": {"HSE06": 2, "r²SCAN": 13, "PBEsol": 5}}, "with pure p spin": {"all_electron_a_in_HSE06_MHz": 26.2, "VASP's_error_percent": {"HSE06": 6, "r²SCAN": 67, "PBEsol": 22}}, "VASP's_error_in_b_in_HSE06_percent": 3}}}, "about_the_shells": "No symmetry was imposed on the runs. The approximate point group has those of the crystal's operations that keep the nearby atoms within 0.07 Å (0.2 Å in a flexible network, if its bonds match), and the main spins and their couplings within 15%, in HSE06 or on a mesh if one was run. Spins and tensors are averaged over it, since the supercell and its k-point often have less symmetry than the defect. Where they split like nuclei by more than that, the group found is too low. A shell is the nuclei of one element that lie about as far from the defect's middle and whose principal values match within about 5% of the largest, by symmetry or by chance. Its values are their mean, and its place, neighbours and axis are those of one of them. Only the defect's own atoms, those with the most spin and the most strongly coupled are given, and none that lies nearly as close to the defect's image in the next cell. The values are for one frozen structure, whose spin can be gathered on fewer atoms than ESR finds. A real centre that hops or tunnels between like distortions shows their average, and one on another of the host's sites may differ.", "approximate_point_group": "C3v", "shells": [{"nucleus": "¹³C", "count": 1, "role": "the defect's own and the one with the most spin in HSE06", "place_Å": "0.62 -0.62 0.62", "neighbours": "3 N at 1.44 Å", "spin_on_each_atom": {"HSE06": 0.687, "DD-PBE0": 0.683, "r²SCAN": 0.693, "PBEsol": 0.613}, "spin_in_its_sphere_in_HSE06": {"s": 0.044, "p": 0.453}, "isotropic_a_MHz": {"HSE06": 207, "DD-PBE0": 202, "r²SCAN": 257, "PBEsol": 144}, "core's_part_of_a_in_HSE06_MHz": -104, "axial_b_MHz": {"HSE06": 86.4, "DD-PBE0": 86.2, "r²SCAN": 90.3, "PBEsol": 77.8}, "principal_values_in_HSE06_MHz": [380, 121, 121], "axis_of_b_in_HSE06": "0.58 -0.58 0.58"}, {"nucleus": "¹⁷O", "count": 1, "role": "the defect's own", "place_Å": "-0.62 0.62 -0.62", "from_the_nearest_atom_with_the_most_spin_Å": 2.16, "neighbours": "3 B at 1.53 Å", "spin_on_each_atom": {"HSE06": 0.081, "DD-PBE0": 0.082, "r²SCAN": 0.08, "PBEsol": 0.087}, "spin_in_its_sphere_in_HSE06": {"s": 0.012, "p": 0.059}, "isotropic_a_MHz": {"HSE06": -109, "DD-PBE0": -109, "r²SCAN": -111, "PBEsol": -113}, "core's_part_of_a_in_HSE06_MHz": 9.26, "axial_b_MHz": {"HSE06": -13.4, "DD-PBE0": -13.4, "r²SCAN": -13.4, "PBEsol": -13.6}, "principal_values_in_HSE06_MHz": [-136, -95.6, -95.6], "axis_of_b_in_HSE06": "0.58 -0.58 0.58", "quadrupole_coupling_eQVzz/h_MHz": {"HSE06": 7.61, "DD-PBE0": 7.58, "r²SCAN": 7.46, "PBEsol": 6.94}, "η_in_HSE06": 0.0}, {"nucleus": "¹¹B", "count": 3, "place_Å": "2.27 -2.27 0.45", "from_the_nearest_atom_with_the_most_spin_Å": 2.33, "neighbours": "4 N at 1.54 to 1.58 Å", "spin_on_each_atom": {"HSE06": 0.025, "DD-PBE0": 0.025, "r²SCAN": 0.025, "PBEsol": 0.026}, "spin_in_its_sphere_in_HSE06": {"s": 0.005, "p": 0.012}, "isotropic_a_MHz": {"HSE06": 25.0, "DD-PBE0": 25.0, "r²SCAN": 27.3, "PBEsol": 24.0}, "core's_part_of_a_in_HSE06_MHz": -1.53, "axial_b_MHz": {"HSE06": 2.47, "DD-PBE0": 2.47, "r²SCAN": 2.49, "PBEsol": 2.38}, "principal_values_in_HSE06_MHz": [30.0, 23.3, 21.9], "axis_of_b_in_HSE06": "-0.60 0.60 -0.53", "quadrupole_coupling_eQVzz/h_MHz": {"HSE06": 0.53, "DD-PBE0": 0.53, "r²SCAN": 0.54, "PBEsol": 0.53}, "η_in_HSE06": 0.4}, {"nucleus": "¹¹B", "count": 6, "place_Å": "2.23 1.37 0.41", "from_the_nearest_atom_with_the_most_spin_Å": 2.57, "neighbours": "4 N at 1.55 to 1.60 Å", "spin_on_each_atom": {"HSE06": 0.008, "DD-PBE0": 0.008, "r²SCAN": 0.009, "PBEsol": 0.009}, "spin_in_its_sphere_in_HSE06": {"s": 0.001, "p": 0.005}, "isotropic_a_MHz": {"HSE06": 5.73, "DD-PBE0": 5.73, "r²SCAN": 6.82, "PBEsol": 5.4}, "core's_part_of_a_in_HSE06_MHz": -0.7, "axial_b_MHz": {"HSE06": 1.39, "DD-PBE0": 1.39, "r²SCAN": 1.41, "PBEsol": 1.32}, "principal_values_in_HSE06_MHz": [8.51, 4.7, 3.99], "axis_of_b_in_HSE06": "0.77 0.57 -0.29", "quadrupole_coupling_eQVzz/h_MHz": {"HSE06": 0.59, "DD-PBE0": 0.59, "r²SCAN": 0.6, "PBEsol": 0.57}, "η_in_HSE06": 0.25}, {"nucleus": "¹⁴N", "count": 3, "place_Å": "1.33 -1.33 -0.41", "from_the_nearest_atom_with_the_most_spin_Å": 1.44, "neighbours": "1 C at 1.44 Å and 3 B at 1.58 to 1.60 Å", "spin_on_each_atom": {"HSE06": 0.018, "DD-PBE0": 0.018, "r²SCAN": 0.014, "PBEsol": 0.026}, "spin_in_its_sphere_in_HSE06": {"s": -0.002, "p": -0.001}, "isotropic_a_MHz": {"HSE06": -5.3, "DD-PBE0": -5.23, "r²SCAN": -3.28, "PBEsol": -4.41}, "core's_part_of_a_in_HSE06_MHz": -0.27, "axial_b_MHz": {"HSE06": 1.98, "DD-PBE0": 1.98, "r²SCAN": 1.94, "PBEsol": 1.97}, "principal_values_in_HSE06_MHz": [-7.61, -6.96, -1.33], "axis_of_b_in_HSE06": "-0.60 0.60 -0.52", "quadrupole_coupling_eQVzz/h_MHz": {"HSE06": 2.47, "DD-PBE0": 2.46, "r²SCAN": 2.53, "PBEsol": 2.3}, "η_in_HSE06": 0.16}, {"nucleus": "¹⁴N", "count": 3, "place_Å": "-0.47 -3.14 3.14", "from_the_nearest_atom_with_the_most_spin_Å": 3.72, "neighbours": "4 B at 1.54 to 1.56 Å", "spin_on_each_atom": {"HSE06": 0.007, "DD-PBE0": 0.007, "r²SCAN": 0.008, "PBEsol": 0.008}, "spin_in_its_sphere_in_HSE06": {"s": 0.001, "p": 0.005}, "isotropic_a_MHz": {"HSE06": 4.15, "DD-PBE0": 4.17, "r²SCAN": 4.59, "PBEsol": 5.06}, "core's_part_of_a_in_HSE06_MHz": -0.29, "axial_b_MHz": {"HSE06": 0.47, "DD-PBE0": 0.47, "r²SCAN": 0.48, "PBEsol": 0.47}, "principal_values_in_HSE06_MHz": [5.08, 3.69, 3.68], "axis_of_b_in_HSE06": "0.25 0.68 -0.68", "quadrupole_coupling_eQVzz/h_MHz": {"HSE06": 0.1, "DD-PBE0": 0.1, "r²SCAN": 0.1, "PBEsol": 0.09}}, {"nucleus": "¹¹B", "count": 3, "place_Å": "0.40 1.43 -1.43", "from_the_nearest_atom_with_the_most_spin_Å": 2.91, "neighbours": "1 O at 1.53 Å and 3 N at 1.53 to 1.55 Å", "spin_on_each_atom": {"HSE06": 0.001, "DD-PBE0": 0.001, "r²SCAN": 0.001, "PBEsol": 0.002}, "isotropic_a_MHz": {"HSE06": -1.25, "DD-PBE0": -1.23, "r²SCAN": -1.28, "PBEsol": -1.19}, "core's_part_of_a_in_HSE06_MHz": -0.05, "axial_b_MHz": {"HSE06": 1.07, "DD-PBE0": 1.07, "r²SCAN": 1.07, "PBEsol": 1.06}, "principal_values_in_HSE06_MHz": [-2.63, -2.03, 0.89], "axis_of_b_in_HSE06": "0.19 0.69 -0.69", "quadrupole_coupling_eQVzz/h_MHz": {"HSE06": 1.34, "DD-PBE0": 1.34, "r²SCAN": 1.36, "PBEsol": 1.31}, "η_in_HSE06": 0.26}, {"nucleus": "¹¹B", "count": 3, "place_Å": "4.04 -4.04 0.43", "from_the_nearest_atom_with_the_most_spin_Å": 4.84, "neighbours": "4 N at 1.56 Å", "spin_on_each_atom": {"HSE06": 0.002, "DD-PBE0": 0.002, "r²SCAN": 0.002, "PBEsol": 0.002}, "spin_in_its_sphere_in_HSE06": {"p": 0.001}, "isotropic_a_MHz": {"HSE06": 1.1, "DD-PBE0": 1.11, "r²SCAN": 1.35, "PBEsol": 1.14}, "core's_part_of_a_in_HSE06_MHz": -0.17, "axial_b_MHz": {"HSE06": 0.26, "DD-PBE0": 0.26, "r²SCAN": 0.27, "PBEsol": 0.28}, "principal_values_in_HSE06_MHz": [1.62, 0.86, 0.82], "axis_of_b_in_HSE06": "-0.65 0.65 -0.38", "quadrupole_coupling_eQVzz/h_MHz": {"HSE06": -0.09, "DD-PBE0": -0.09, "r²SCAN": -0.09, "PBEsol": -0.09}}], "agreement_between_methods": {"about": "Each is against HSE06. The overlap is 1 − Σ|s − s′|/Σ(|s| + |s′|) over all atoms, and is 1 where their spins are the same. The counts and the mean are over the shells above that have a principal value of 5 MHz or more in HSE06, and the mean is of the changes' sizes, in the principal value whose axis lies nearest to that of HSE06's largest. DD-PBE0 has nearly HSE06's share of exact exchange in this host, so their agreement is little test.", "DD-PBE0": {"overlap_of_the_atoms'_spins": 1.0, "shells_with_the_same_sign_of_a": "6 of 6", "same_strongest_shell": true, "mean_change_in_the_largest_principal_value_percent": 1}, "r²SCAN": {"overlap_of_the_atoms'_spins": 0.99, "shells_with_the_same_sign_of_a": "6 of 6", "same_strongest_shell": true, "mean_change_in_the_largest_principal_value_percent": 12}, "PBEsol": {"overlap_of_the_atoms'_spins": 0.93, "shells_with_the_same_sign_of_a": "6 of 6", "same_strongest_shell": true, "mean_change_in_the_largest_principal_value_percent": 11}}, "host_crystal": {"space_group": "F-43m", "primitive_cell_Å": ["1.8049 -1.8049 0.0000", "-1.8049 0.0000 -1.8049", "1.8049 1.8049 0.0000"], "supercell_matrix": [[-3, 0, 3], [-3, 0, -3], [-3, -6, -3]], "nearest_image_Å": 10.8}, "run_times": ["a rough start in PBEsol or PBEsol+U, an HSE06 relaxation, and the couplings in HSE06 and then in the three other methods, in VASP (216 atoms): 1,380 s on 16 vCPUs (Intel Xeon)."]}